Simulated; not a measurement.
{"formula": "YMnInTe3", "space_group": "P2_1/m", "property": "band gap", "method": {"name": "HSE06, without phonons or spin–orbit coupling, but for the values that name the coupling", "program": "dft", "known_error": "In our tests on eight chalcogenides of divalent manganese, HSE06 missed the measured gap by 0.3 eV on average, and was about 1 eV too narrow in the one oxide."}, "notes": ["That is with the moments along c, and is only an estimate, since a magnet's band edges may be other states in the two methods.", "Coordinates of k are in the reciprocal axes of the conventional cell.", "The remaining notes are on the crystal's structure and ground state.", "r²SCAN+rVV10 can choose the wrong magnetic order, or give one to a crystal that really has none."], "caution": "The crystal's structure or ground state is in some doubt; see the notes after the results.", "values": {"band_gap_eV": 1.17, "gap_type": "indirect", "valence_top_at": "zone-boundary point k = (0.5, 0, −0.5)", "conduction_bottom_at": "zone-boundary point k = (0, 0.5, 0)", "least_direct_gap_eV": 1.58, "least_direct_gap_at": "zone-boundary point k = (0.5, 0, −0.5)", "band_gap_with_spin_orbit_eV": 1.1}, "structure": {"cell": {"a": 9.341, "b": 4.383, "c": 10.013, "beta": 105.4}, "sites": [["Y", "2e", 0.1683, 0.25, 0.1432], ["Mn", "2e", 0.5778, 0.25, 0.5978], ["In", "2e", 0.6977, 0.25, 0.2142], ["Te", "2e", 0.0525, 0.25, 0.8283], ["Te", "2e", 0.282, 0.25, 0.4725], ["Te", "2e", 0.6048, 0.25, 0.8734]], "relaxed_in": "r²SCAN+rVV10", "starting_structure": "a calculated one from the Open Quantum Materials Database"}, "ground_state": {"method": "r²SCAN+rVV10", "program": "dft", "energy_above_hull_meV_per_atom": 33, "band_gap_eV": 0.76, "band_gap_with_spin_orbit_eV": 0.7, "magnetic_order": "antiferromagnetic"}, "notes_on_the_results": {"notes": ["The gap with spin–orbit coupling is HSE06's, less the 0.07 eV that the coupling takes from the gap in r²SCAN+rVV10 on this structure.", "The remaining notes are on the crystal's structure and ground state.", "The crystal's relaxation moved far from the starting structure."]}, "run_times": {"this_property": ["HSE06 single point with band energies (12 atoms, 30 k-points, bands at 6 k-points, spin-polarised): 98 s on 16 vCPUs (Intel Xeon).", "PBEsol+U single point (12 atoms, 8 k-points, spin-polarised): 13 s on 4 vCPUs (Intel Xeon).", "HSE06 single point (12 atoms, 30 k-points, spin-polarised): 63 s on 16 vCPUs (Intel Xeon).", "Together these used 44 vCPU-minutes."]}}